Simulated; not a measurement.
{"formula": "Mg3Mn3(AsO4)4", "space_group": "P2_1/c", "property": "magnetic ground state among collinear orders", "method": {"name": "r²SCAN+U (U = 1.7 eV on Mn)", "program": "dft", "known_error": "On oxides and halides with a U in our tests, it told rightly whether a magnet has a net moment or is an antiferromagnet in 158 of 184, missed measured ordered moments by 0.3 μB on average, and gave an order to 10 of 11 that really have none. Its competing phases and elements may have used any of our builds. Put on one zero, their energies agreed within 0.13 meV per atom in nine of ten, but about one magnetic run in fifty ended in another state."}, "notes": ["The moments are spins alone, and a site's is that within a sphere whose radius is about 0.4 of its atom's shortest bond.", "A label such as Mn1 counts that element's sites, in the structure's order.", "In our tests on oxides of divalent Mn or Ni, the gap in r²SCAN with a U was mostly too narrow, by up to 1.8 eV."], "caution": "Some of these results are doubtful; see the notes after them.", "values": {"magnetic_order": "antiferromagnetic", "kind_of_order_is_decided_in_this_method": true, "net_moment_μB_per_formula_unit": 0.0, "site_moments_μB": {"Mn1": [4.14, -4.14], "Mn2": [4.17, -4.17]}, "list_of_orders": [{"order": "the ground state's order (spins opposed in none of the Mn1–Mn2 pairs at 3.64 Å, all at 3.73 Å, half of the Mn2–Mn2 pairs at 4.91 Å and all at 6.15 Å)", "energy_meV_per_magnetic_atom": -7.0}, {"order": "spins opposed in none of the Mn1–Mn2 pairs at 3.64 Å, all at 3.73 Å, half of the Mn2–Mn2 pairs at 4.91 Å and none at 6.15 Å", "energy_meV_per_magnetic_atom": -6.9}, {"order": "spins opposed in all of the Mn1–Mn2 pairs at 3.64 Å, all at 3.73 Å, all of the Mn2–Mn2 pairs at 4.91 Å and all at 6.15 Å", "energy_meV_per_magnetic_atom": -5.3}, {"order": "parallel spins", "energy_meV_per_magnetic_atom": 0}]}, "structure": {"cell": {"a": 8.512, "b": 5.188, "c": 16.191, "beta": 112.04}, "sites": [["Mg", "2a", 0, 0, 0], ["Mg", "4e", 0.3146, 0.0549, 0.2895], ["Mn", "2d", 0.5, 0, 0.5], ["Mn", "4e", 0.1968, 0.512, 0.3749], ["As", "4e", 0.0357, 0.0099, 0.6464], ["As", "4e", 0.4172, -0.0015, 0.1081], ["O", "4e", 0.0223, 0.6885, 0.6266], ["O", "4e", 0.0782, 0.1836, 0.5722], ["O", "4e", 0.1587, 0.5906, 0.8495], ["O", "4e", 0.182, 0.0968, 0.7476], ["O", "4e", 0.25, 0.5586, 0.5133], ["O", "4e", 0.3937, 0.5812, 0.7011], ["O", "4e", 0.4293, 0.2091, 0.9011], ["O", "4e", 0.4935, 0.7085, 0.8903]], "relaxed_in": "r²SCAN+U (U = 1.7 eV on Mn)", "starting_structure": "a calculated one from the Materials Project"}, "ground_state": {"method": "r²SCAN+U", "program": "dft", "energy_above_hull_meV_per_atom": 39}, "notes_on_the_results": {"notes": ["By their coarse meshes of k-points, the list's energies can be several meV off.", "Spins are parallel out to 3.64 Å, and opposed in all of the Mn1–Mn2 pairs at 3.73 Å and in half of the Mn2–Mn2 pairs at 4.91 Å.", "This is the lowest state found from 20 collinear starts. The list's distances and energies, per Mn, are from rougher runs with fewer k-points, on the structure relaxed from parallel spins. With the full k-points, and relaxed only where that promised a gain, this state lies 7.0 meV per Mn below parallel spins. Relaxing this order promised next to no gain, so its structure is the one to which the parallel start relaxed. The list leaves out further states, from −5.3 up."]}}